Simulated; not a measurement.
{"formula": "HgSb4S8", "space_group": "C2/c", "property": "the gap and the moments in a hybrid functional", "method": {"name": "a hybrid functional, starting from the crystal as relaxed in r²SCAN+rVV10", "program": "dft", "settings": {"hybrid": "r2SCANh"}, "run_in": "r²SCANh", "as_run": ["The DFT code calculated the crystal as relaxed in r²SCAN+rVV10, with no atom moved, in r²SCANh, which has 10% exact exchange at every range, with the rest of exchange and correlation from r²SCAN."], "in_general": "Bands and any moments are made self-consistent in the hybrid from the ground state's magnetic order, with atoms held and without spin–orbit coupling. The less a crystal screens, the more exact exchange it needs. In our tests against 125 nonmagnetic solids' measured gaps, HSE06 was mostly nearer where PBE0 gave under 5 eV, which averaged 0.5 too wide. PBE0 was nearer above. Beyond 6.5 eV both fell short. The DFT code gives the levels and the moments, and our own scripts find the band edges among them."}, "notes": ["The DFT code calculated the crystal as relaxed in r²SCAN+rVV10, with no atom moved, in r²SCANh, which has 10% exact exchange at every range, with the rest of exchange and correlation from r²SCAN."], "structure": {"cell": {"a": 21.714, "b": 3.926, "c": 30.305, "beta": 104.1}, "sites": [["Hg", "4a", 0, 0, 0], ["Hg", "4e", 0, 0.5022, 0.25], ["Sb", "8f", 0.0745, 0.0202, 0.8693], ["Sb", "8f", 0.0746, 0.4828, 0.1193], ["Sb", "8f", 0.2142, 0.4727, 0.0423], ["Sb", "8f", 0.2142, 0.0449, 0.7921], ["S", "8f", 0.0387, 0.0023, 0.672], ["S", "8f", 0.0387, 0.4982, 0.4221], ["S", "8f", 0.0924, -0.0022, 0.5596], ["S", "8f", 0.0923, 0.4999, 0.3096], ["S", "8f", 0.1822, 0.4846, 0.2286], ["S", "8f", 0.1823, 0.0059, 0.9787], ["S", "8f", 0.2225, 0.0103, 0.6486], ["S", "8f", 0.2224, 0.4933, 0.8986]], "relaxed_in": "r²SCAN+rVV10", "starting_structure": "a measured one from the Crystallography Open Database"}, "values": {"band_gap_by_r²SCANh_in_eV": 1.79}, "notes_on_the_results": {"notes": ["Band gap (r²SCANh): 1.79 eV, indirect, from a point near k = (0.13, 0.22, 0.03) to a point near k = (0.42, 0, −0.36). The least direct gap is 1.90 eV, at a point near k = (0.15, 0, −0.15). r²SCAN+rVV10's own gap is 1.30 eV, and its least direct gap is 1.41 eV. Here k is in the reciprocal axes of the conventional cell."]}, "run_times": {"this_calculation": ["r²SCANh single point with band energies (52 atoms, 12 k-points, bands at 3 k-points): 1.8 min on 32 vCPUs (AMD EPYC)."]}}